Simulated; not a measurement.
{"formula": "SrNi4In", "space_group": "F-43m", "property": "magnetic ground state among collinear orders", "method": {"name": "r²SCAN", "program": "dft", "known_error": "On metals of V to Ni other than oxides and halides in our tests, it told rightly whether a magnet has a net moment or is an antiferromagnet in 82 of 96, made strong magnets' net moments 14% too large on average, and gave moments to 13 of 22 that have no magnetic order. Its competing phases and elements may have used any of our builds. Put on one zero, their energies agreed within 0.13 meV per atom in nine of ten, but about one magnetic run in fifty ended in another state."}, "notes": ["The moments are spins alone, and a site's is that within a sphere whose radius is about 0.4 of its atom's shortest bond.", "Moments that are too large can reverse the polarisation's sign, as they do in iron.", "In our tests r²SCAN made most magnetic metals' net moments too large, a few by over half. A weak moment can be several times too large, and even a large one may not be real."], "caution": "Some of these results are doubtful; see the notes after them.", "structure": {"cell": {"a": 7.127}, "sites": [["Sr", "4a", 0, 0, 0], ["Ni", "16e", 0.623, 0.623, 0.623], ["In", "4c", 0.25, 0.25, 0.25]], "relaxed_in": "r²SCAN", "starting_structure": "a calculated one from the Alexandria database"}, "values": {"magnetic_order": "ferromagnetic", "kind_of_order_is_decided_in_this_method": true, "net_moment_μB_per_formula_unit": 0.81, "magnetisation_T": 0.1, "site_moments_μB": {"Sr": -0.03, "Ni": 0.26}, "spin_polarisation_at_fermi_level_percent": -41, "list_of_orders": [{"order": "parallel spins", "energy_meV_per_magnetic_atom": 0}, {"order": "no moments", "energy_meV_per_magnetic_atom": 10.2}]}, "ground_state": {"method": "r²SCAN", "program": "dft", "energy_above_hull_meV_per_atom": 167}, "notes_on_the_results": {"notes": ["By their coarse meshes of k-points, the list's energies can be several meV off.", "The polarisation is averaged over about 0.1 eV, and is negative since it favours the minority spin.", "DFT often gives a metal weak moments that the real one lacks, so this one's may not be real.", "This is the lowest state found from eight collinear starts. The list's distances and energies, per Ni, are from rougher runs with fewer k-points, on the structure relaxed from parallel spins. With the full k-points, and relaxed only where that promised a gain, the best other state lies 4.1 meV per Ni higher."]}}